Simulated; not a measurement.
{"formula": "CuGaSe2", "space_group": "I-42d", "property": "electronic permittivity and Born charges", "method": {"name": "HSE06 perturbation theory, with the ions held, on the structure from r²SCAN", "program": "dft", "known_error": "In our tests of HSE06 on 19 crystals without moments, the electronic permittivity was typically 2% from the measured one, and at worst 35% too low."}, "notes": ["The structure's stability wasn't tested in HSE06.", "The remaining notes are on the crystal's structure and ground state.", "r²SCAN puts Cu's and Ag's filled d levels too high, so such a compound's gap is typically 0.6 to 1.1 eV too narrow, and can close."], "caution": "Some of these results are doubtful; see the notes after them.", "structure": {"cell": {"a": 5.608, "c": 11.097}, "sites": [["Cu", "4a", 0, 0, 0], ["Ga", "4b", 0, 0, 0.5], ["Se", "8d", 0.2464, 0.25, 0.125]], "relaxed_in": "r²SCAN", "starting_structure": "a measured one from the Crystallography Open Database"}, "values": {"electronic_permittivity": null, "refractive_index": null, "principal_refractive_indices": null, "birefringence": null, "reflectance_below_the_gap": null, "electronic_polarisability_Å3_per_formula_unit": null, "electronic_permittivity_tensor": null, "born_charges_e": null}, "ground_state": {"method": "r²SCAN", "program": "dft", "energy_above_hull_meV_per_atom": 0, "magnetic_order": "none"}, "notes_on_the_results": {"notes": ["The numbers that follow are only as calculated, and are too unsure to count as results. The response to a field didn't converge with the k-points of our usual mesh, and no finer one was run.", "Electronic permittivity ε∞, with the ions held: 7.45 in the plane of a and b and 7.48 along c, with a mean of 7.46. Well below the gap and above the vibrations, the mean gives a refractive index of 2.731, and the birefringence is 0.005, with the higher index for a field along c.", "Born charges in e, as means over directions: Cu +0.89, Ga +2.69, Se −1.79 (principal values −2.51, −1.55 and −1.30).", "Where the gap without exact exchange is narrow or closed, as it is here, HSE06's electronic permittivity can be far off."]}, "run_times": {"this_property": ["HSE06 single point (8 atoms, 75 k-points): 53 s on 16 vCPUs (Intel Xeon).", "HSE06 DFPT permittivity and Born charges with their ground state (8 atoms, 75 k-points): 9.3 min on 16 vCPUs (AMD EPYC).", "Together these used 2.7 vCPU-hours."]}}